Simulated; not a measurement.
{"formula": "In2NpO6", "space_group": "P4_2/mnm", "property": "refractive index and optical absorption", "method": {"name": "r²SCAN by independent particles, moved to HSE06's gap, without excitons, local fields, phonons or spin–orbit coupling", "program": "dft", "known_error": "We have no test on magnets, and in our tests on 54 other crystals with direct gaps over 1.2 eV, it missed the refractive index measured below the gap by 3% on average."}, "notes": ["In a magnet one shift for all transitions is crude, and those within an ion's own shell, which colour many such crystals, are missing. With Np, spin–orbit coupling could lower the edge by anything from almost nothing to about 1.2 eV, and no value from this spectrum is corrected for that. If p, d or f levels of Np form a band edge, spin–orbit coupling mixes them, which can brighten a weak or forbidden transition, though not one that parity forbids, and can shrink the spread between polarisations. r²SCAN misplaces the f levels of Np, so the transitions from or to them are unreliable.", "Spin–orbit coupling, which is left out, splits a partly filled f shell, and may change the gap and this spectrum markedly.", "The onsets share the error of HSE06's gap. We have no test on such magnets, and in our tests on four magnetic dioxides of actinides HSE06 missed the measured gap by 0.3 eV on average.", "The remaining notes are on the crystal's structure and ground state.", "A partly filled 5f shell has several states in r²SCAN, and a calculation can end in one that is up to 0.1 eV per atom above the lowest, with another gap and another ranking of the magnetic orders.", "The ground state's moments on neptunium are the spins alone, without the orbital moments that spin–orbit coupling brings. The real moments on neptunium, and their order, may be quite different, or they may vanish.", "r²SCAN puts the filled 5f levels of neptunium too high and the empty ones too low, so the real gap may be much wider than r²SCAN's, as it was by 1.5 to 2 eV in our tests of three dioxides.", "With spin–orbit coupling a gap in r²SCAN is usually too narrow, so it needn't be nearer the real one than the gap without.", "r²SCAN can choose the wrong magnetic order, or give one to a crystal that really has none."], "caution": "Some of these results are doubtful; see the notes after them.", "structure": {"cell": {"a": 4.933, "c": 9.895}, "sites": [["In", "4e", 0, 0, 0.3341], ["Np", "2a", 0, 0, 0], ["O", "4f", 0.2968, 0.2968, 0], ["O", "8j", 0.307, 0.307, 0.3402]], "relaxed_in": "r²SCAN", "starting_structure": "a calculated one from the Alexandria database"}, "values": {"refractive_index_at_long_wavelengths": 2.12, "electronic_permittivity": 4.48, "refractive_index_at_589_nm": 2.18, "refractive_index_at_589_nm_by_polarisation": {"across c": 2.15, "along c": 2.25}, "birefringence_at_long_wavelengths": 0.096, "birefringence_at_589_nm": 0.101, "abbe_number": 22, "onset_of_direct_absorption_at_1_per_μm_eV": 3.79, "onset_above_band_gap_eV": 0.42, "onset_of_direct_absorption_at_10_per_μm_eV": 4.28, "direct_absorption_at_589_nm_per_μm": 0, "efficiency_of_an_ideal_solar_cell_0.5_μm_thick_by_direct_absorption_percent": 0.4}, "ground_state": {"method": "r²SCAN", "program": "dft", "energy_above_hull_meV_per_atom": 4, "magnetic_order": "antiferromagnetic"}, "notes_on_the_results": {"notes": ["Every transition is moved up by 1.54 eV, which makes the least direct gap 3.36 eV, as in HSE06. That is also its band gap.", "The transition across r²SCAN's least direct gap is forbidden or nearly so: its Kane energy 2|p|²/m is under 0.01 eV. No transition at that point up to 3.0 eV higher has a mean Kane energy of 1 eV.", "Direct absorption that is under 1 per μm, but can still matter in a thick piece, begins at the least direct gap of 3.36 eV.", "Some polarisation reaches 1 per μm at 3.75 eV, and at 4.00 eV all of them do, a spread of 0.25 eV. By axis, it is first reached at 3.76 eV across c and 4.00 eV along c. In between, the strongest absorption falls back to 0.97 per μm, at 3.96 eV.", "Up to 10 eV, the mean ε₂, smoothed by 0.1 eV, has peaks of 3.9 at 4.8 eV and 6.1 at 6.8 eV.", "The order of its spins splits polarisations that the given structure makes alike, so the spread of the onsets is unsure, and the birefringence may owe something to that order.", "The remaining notes are on the crystal's structure and ground state.", "The ground state's band edges weren't searched for again with spin–orbit coupling, so its gap with that may be too wide."]}, "run_times": {"this_property": ["HSE06 single point with band energies, 2 runs (36 atoms, 45 k-points, bands at 7 k-points, spin-polarised): 14 to 19 min each on 32 vCPUs (Intel Xeon).", "PBEsol+U single point, 2 runs (36 atoms, 12 k-points, spin-polarised): 37 to 42 s each on 4 vCPUs (Intel Xeon).", "PBEsol+U search for the lowest filling of the orbitals (36 atoms, 12 k-points, spin-polarised, light settings): 39 s on 4 vCPUs (Intel Xeon).", "r²SCAN single point with independent-particle optics, 2 runs (36 atoms, 96 k-points, spin-polarised): 3.3 min (1 k-point for the optics, 99 empty bands) and 51 min (153 empty bands, k·p interpolation between the k-points) on 16 vCPUs (Intel Xeon).", "Together these used 32 vCPU-hours."]}}